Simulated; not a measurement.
{"material": "Fe(110) on TiO₂(101) (rutile structure)", "family": "metal films on oxides and halides", "design": {"metal": "Fe(110)", "substrate": "TiO2(101)"}, "interface": "Fe(110) on TiO₂(101) (rutile structure)", "metal_structure": "bcc", "model": "A clean film on a clean face, at 0 K. It is strained to a common cell with at least six of its atoms to a layer, and never to a smaller one or a multiple of that, even where the two lattices match, so it usually meets the face at many different sites. The work of adhesion is the work to part them, or twice the metal's surface energy if that is less. The contact angle follows from it by the Young–Dupré equation.", "method": "r²SCAN+rVV10 with PAW at 450 eV, in the DFT code. The learned potential PET-MAD searched for the face's reconstruction and the film's placing, and DFT relaxed the lowest that it found, with the ceramic's lower half held and the film's outer layers rigid. There is no dipole correction. Each material's crystal and surface energy, and an insulator's band edges, were calculated once beforehand, and aren't among this design's timed runs.", "check_against_measurements": {"summary": "The work of adhesion was compared with published wetting, mostly read at second hand (Harding 1970, Ogino 1973, Li 1992, Gladkikh 2015, and others). Nearly all is of liquid drops, whose works were divided by 0.78, the median ratio of the liquids' measured tensions to the calculated surface energies. On 46 pairs, changes were 0.73 J/m² off, against 0.84 for predicting none, but changes of substrate alone were no better than predicting none, and Fe, Co and Ni on silica came out about 1 J/m² too low. So the least change is supported only for a change of metal. A single contact angle, fitted to all pairs, does better, at 0.60. Pairs that reacted in the laboratory were left out, though some are allowed here, such as Ti on MgO. The angle was not scored, and the height and the barrier are unchecked. Three pairs that were found later, on Y₂O₃ and BaTiO₃, were missed by 0.4 to 0.6 J/m², and leave those figures nearly as they are. Only 16 of the listed crystals were compared, so the rest are unchecked, as are films of Sb, Bi and compounds.", "properties": {"work of adhesion": {"bar": "missed, with an error in a change of 0.73 J/m² where at most 0.45 was allowed, and 73% of signs right where 80% were needed", "least_change_taken_as_resolved": "0.8 J/m²"}}, "failed": {"a work of adhesion's change between two substrates": "an error in a change of 0.68 J/m², against a bar of 0.45 and 0.60 for predicting no change"}}, "warnings": ["A barrier below about 1 eV may be no barrier at all, since r²SCAN's Fermi level stops near its own conduction edge, which lies up to 0.8 eV below HSE06's.", "PET-MAD has no spin and distorts iron films, so this placing is little better than random. A defect left in the film can lower the work by about 0.25 J/m².", "The pair was screened for reactions by a potential with no spin, which can miss this metal's.", "There is no Hubbard U, and no spin unless the metal is a magnet, so electrons that pass to the oxide's cations are poorly described."], "work_of_adhesion_J_per_m2": 1.99, "work_to_part_J_per_m2": 1.99, "work_to_part_before_sides_relax_J_per_m2": 2.92, "work_to_part_by_PET_MAD_J_per_m2": 2.14, "given_back_as_sides_relax_J_per_m2": {"film": 0.08, "ceramic": 0.85}, "contact_angle_degrees": 108, "metal_surface_energy_J_per_m2": 2.84, "ceramic_surface_energy_mean_of_both_faces_J_per_m2": 1.44, "first_layer_above_highest_ceramic_atom_angstrom": 1.59, "first_layer_to_nearest_ceramic_atom": {"Fe–O": {"least_angstrom": 1.87, "mean_angstrom": 2.33, "film_atoms": 9, "film_atoms_near_the_least": 6, "near_means_within_angstrom": 0.35}, "Fe–Ti": {"least_angstrom": 2.68, "mean_angstrom": 2.97, "film_atoms": 9, "film_atoms_near_the_least": 5, "near_means_within_angstrom": 0.35}}, "in_the_top_angstrom_of_a_cell_of_the_bare_face": "2 O and 2 Ti", "area_angstrom2": 50.0, "film_principal_strains": [0.0053, -0.0414], "angle_as_laid_between_film_shortest_in_plane_bond_and_face_shortest_repeat_degrees": 30.7, "k_mesh": [6, 3, 1], "electron_barrier_with_HSE06_edges_eV": 0.6, "ceramic_HSE06_gap_on_its_mesh_eV": 3.39, "barrier_range_over_the_middle_atoms_eV": 0.55, "barrier_definition": "The bulk's HSE06 conduction edge, lined up on the electrostatic potential at the slab's middle atoms, less the slab's r²SCAN+rVV10 Fermi level. The range is the span of those atoms' line-ups. That span is between single sites of a thin, relaxed slab, and isn't the mean's error. In 173 test designs the innermost atoms alone moved the mean by at most about 0.25 eV.", "bulk_HSE06_and_r2SCAN_edges_seconds_on_16_CPUs": 7, "structure_relaxed_by_PET_MAD": {"cell_angstrom": [[0.0, 4.583, 0.0], [-10.903, 0.0, 0.0], [0.0, 0.0, 27.351]], "elements": ["O", "O", "O", "O", "Ti", "Ti", "Ti", "Ti", "O", "O", "O", "O", "O", "O", "O", "O", "Ti", "Ti", "Ti", "Ti", "O", "O", "O", "O", "O", "O", "O", "O", "Ti", "Ti", "Ti", "Ti", "O", "O", "O", "O", "O", "O", "O", "O", "Ti", "Ti", "Ti", "Ti", "O", "O", "O", "O", "Fe", "Fe", "Fe", "Fe", "Fe", "Fe", "Fe", "Fe", "Fe", "Fe", "Fe", "Fe", "Fe", "Fe", "Fe", "Fe", "Fe", "Fe", "Fe", "Fe", "Fe", "Fe", "Fe", "Fe", "Fe", "Fe", "Fe", "Fe", "Fe", "Fe", "Fe", "Fe", "Fe", "Fe", "Fe", "Fe"], "positions_angstrom": [[-4.374, 3.26, 5.5], [-9.826, 3.26, 5.5], [-1.648, 3.615, 5.5], [-7.1, 3.615, 5.5], [-3.099, 4.341, 6.308], [-8.551, 4.341, 6.308], [-0.374, 2.534, 6.308], [-5.825, 2.534, 6.308], [-2.025, 1.386, 6.947], [-7.477, 1.386, 6.947], [-4.751, 0.906, 6.947], [-10.203, 0.906, 6.947], [-0.508, 3.21, 7.987], [-5.959, 3.21, 7.987], [-3.234, 3.666, 7.987], [-8.685, 3.666, 7.987], [-4.836, 0.157, 8.648], [-10.287, 0.157, 8.648], [-2.11, 2.135, 8.649], [-7.561, 2.135, 8.649], [-3.622, 1.395, 9.462], [-9.074, 1.395, 9.462], [-0.896, 0.897, 9.462], [-6.348, 0.897, 9.462], [-2.08, 3.166, 10.457], [-7.557, 3.178, 10.46], [-4.816, 3.711, 10.46], [-10.28, 3.7, 10.46], [-0.928, 4.563, 11.286], [-6.345, 4.444, 11.15], [-3.524, 2.34, 11.234], [-9.162, 2.401, 11.195], [-5.264, 1.441, 11.903], [-10.631, 1.377, 12.01], [-2.502, 0.852, 11.945], [-7.93, 0.939, 11.97], [-3.7, 3.128, 12.967], [-9.134, 3.211, 12.96], [-0.947, 3.658, 12.957], [-6.416, 3.753, 12.983], [-2.605, -0.055, 13.8], [-8.039, 0.067, 13.558], [-5.357, 2.208, 13.52], [-10.756, 2.275, 13.744], [-1.36, 1.319, 14.276], [-6.824, 1.44, 14.586], [-4.157, 0.886, 14.221], [-9.46, 0.935, 14.603], [-2.649, 3.575, 16.309], [-1.544, 1.478, 16.114], [-0.418, 3.74, 16.163], [-4.974, 3.105, 16.379], [-4.152, 0.833, 16.051], [-7.353, 2.531, 16.185], [-6.572, 4.772, 15.992], [-9.814, 1.897, 16.23], [-9.033, 4.203, 15.997], [-1.631, 4.666, 17.99], [-0.477, 2.493, 17.989], [0.659, 0.288, 17.972], [-4.017, 4.188, 18.047], [-3.112, 1.914, 17.903], [-6.45, 3.602, 18.034], [-5.549, 1.358, 17.888], [-8.821, 3.058, 17.991], [-7.941, 0.798, 17.843], [-2.859, 3.488, 19.833], [-1.648, 1.451, 19.833], [-0.436, 3.997, 19.833], [-5.282, 2.979, 19.833], [-4.071, 0.942, 19.833], [-7.705, 2.469, 19.833], [-6.494, 5.016, 19.833], [-10.128, 1.96, 19.833], [-8.916, 4.506, 19.833], [-2.253, 4.761, 21.851], [-1.042, 2.724, 21.851], [0.17, 0.687, 21.851], [-4.676, 4.252, 21.851], [-3.465, 2.215, 21.851], [-7.099, 3.742, 21.851], [-5.888, 1.705, 21.851], [-9.522, 3.233, 21.851], [-8.311, 1.196, 21.851]]}, "structure_relaxed_by_DFT": {"cell_angstrom": [[0.0, 4.583, 0.0], [-10.903, 0.0, 0.0], [0.0, 0.0, 27.351]], "elements": ["O", "O", "O", "O", "Ti", "Ti", "Ti", "Ti", "O", "O", "O", "O", "O", "O", "O", "O", "Ti", "Ti", "Ti", "Ti", "O", "O", "O", "O", "O", "O", "O", "O", "Ti", "Ti", "Ti", "Ti", "O", "O", "O", "O", "O", "O", "O", "O", "Ti", "Ti", "Ti", "Ti", "O", "O", "O", "O", "Fe", "Fe", "Fe", "Fe", "Fe", "Fe", "Fe", "Fe", "Fe", "Fe", "Fe", "Fe", "Fe", "Fe", "Fe", "Fe", "Fe", "Fe", "Fe", "Fe", "Fe", "Fe", "Fe", "Fe", "Fe", "Fe", "Fe", "Fe", "Fe", "Fe", "Fe", "Fe", "Fe", "Fe", "Fe", "Fe"], "positions_angstrom": [[-4.374, 3.26, 5.5], [-9.826, 3.26, 5.5], [-1.648, 3.615, 5.5], [-7.1, 3.615, 5.5], [-3.099, 4.341, 6.308], [-8.551, 4.341, 6.308], [-0.374, 2.534, 6.308], [-5.825, 2.534, 6.308], [-2.025, 1.386, 6.947], [-7.477, 1.386, 6.947], [-4.751, 0.906, 6.947], [-10.203, 0.906, 6.947], [-0.508, 3.21, 7.987], [-5.959, 3.21, 7.987], [-3.234, 3.666, 7.987], [-8.685, 3.666, 7.987], [-4.836, 0.157, 8.648], [-10.287, 0.157, 8.648], [-2.11, 2.135, 8.649], [-7.561, 2.135, 8.649], [-3.622, 1.395, 9.462], [-9.074, 1.395, 9.462], [-0.896, 0.897, 9.462], [-6.348, 0.897, 9.462], [-2.086, 3.165, 10.428], [-7.549, 3.181, 10.432], [-4.811, 3.702, 10.421], [-10.281, 3.688, 10.424], [-0.985, 4.547, 11.254], [-6.312, 4.454, 11.177], [-3.562, 2.312, 11.251], [-9.144, 2.427, 11.173], [-5.237, 1.414, 11.91], [-10.611, 1.33, 11.972], [-2.487, 0.87, 11.937], [-7.922, 0.939, 11.928], [-3.714, 3.166, 12.927], [-9.146, 3.217, 12.943], [-0.965, 3.602, 12.924], [-6.438, 3.734, 12.964], [-2.606, -0.119, 13.84], [-8.071, 0.103, 13.519], [-5.35, 2.205, 13.584], [-10.785, 2.244, 13.629], [-1.294, 1.226, 14.293], [-6.851, 1.421, 14.489], [-4.106, 0.924, 14.263], [-9.452, 0.947, 14.623], [-2.662, 3.575, 16.364], [-1.448, 1.574, 16.133], [-0.295, 4.029, 16.186], [-5.022, 3.076, 16.408], [-3.903, 1.013, 16.122], [-7.418, 2.572, 16.101], [-6.346, 5.019, 16.143], [-9.876, 2.068, 16.24], [-8.801, 4.496, 16.24], [-2.045, 4.846, 18.274], [-0.845, 2.781, 18.264], [0.355, 0.739, 18.246], [-4.473, 4.34, 18.298], [-3.29, 2.265, 18.287], [-6.914, 3.805, 18.244], [-5.725, 1.749, 18.267], [-9.323, 3.293, 18.279], [-8.124, 1.257, 18.234], [-2.661, 3.54, 20.307], [-1.449, 1.503, 20.307], [-0.238, 4.05, 20.307], [-5.084, 3.031, 20.307], [-3.872, 0.994, 20.307], [-7.507, 2.522, 20.307], [-6.295, 5.068, 20.307], [-9.93, 2.013, 20.307], [-8.718, 4.559, 20.307], [-2.055, 4.813, 22.326], [-0.844, 2.776, 22.326], [0.368, 0.739, 22.326], [-4.478, 4.304, 22.326], [-3.267, 2.267, 22.326], [-6.901, 3.795, 22.326], [-5.69, 1.758, 22.326], [-9.324, 3.286, 22.326], [-8.113, 1.249, 22.326]]}, "notes_on_the_results": {"warnings": ["The ceramic's top, from which the height is taken, is at its highest O, and 0.24 Å above the bare face's. Of the atoms in its outer 1 Å, 2 of 4 O have risen by 0.10 to 0.24 Å, 1 of 4 Ti has risen by 0.26 Å and 1 of 4 O has sunk by 0.12 Å. The rest have kept their heights within 0.1 Å."]}, "run_times": ["search of a film's placings with PET-MAD (84 atoms): 118 s on 16 vCPUs (AMD EPYC).", "r²SCAN+rVV10 relaxation of a slab, 6 runs (36 to 84 atoms): 41 to 1,188 s each on 16 vCPUs (AMD EPYC, Intel Xeon).", "r²SCAN+rVV10 levels of a slab (84 atoms): 359 s on 16 vCPUs (Intel Xeon)."]}